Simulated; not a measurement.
{"formula": "La5NiIn2", "space_group": "Pbam", "property": "relaxed structure and formation energy", "method": {"name": "r²SCAN", "program": "dft", "known_error": "On alloys and other crystals with few anions or none in our tests, it missed measured formation enthalpies by 0.05 eV per atom and volumes by 1.5% on average. Its competing phases and elements may have used any of our builds. Put on one zero, their energies agreed within 0.13 meV per atom in nine of ten, but about one magnetic run in fifty ended in another state."}, "notes": ["A learned potential took the relaxation's first steps, and DFT finished it. No distortion of lower symmetry was looked for, except any that an order of spins or orbitals brings, so the crystal may be unstable against one.", "The hull is built from a list of measured and predicted phases of these elements, in the same method. Most of those were relaxed by a learned potential and then loosely by DFT, which in a few left the potential's cell as it was.", "In our tests the cohesive energies of 22 transition metals missed by 0.4 eV per atom on average, and a compound carries its elements' errors in proportion.", "The states at the Fermi level are averaged over about 0.1 eV.", "A label such as La1 counts that element's sites, in the structure's order.", "The formation energy is relative to double hcp La, ferromagnetic fcc Ni and tetragonal In.", "Our list of phases has no other structure of this formula, so none was compared."], "values": {"formation_energy_eV_per_atom": -0.417, "energy_above_hull_meV_per_atom": 38, "cohesive_energy_eV_per_atom": 4.05, "band_gap_eV": 0.0, "states_at_fermi_level_per_eV_per_atom": 1.01, "unenhanced_sommerfeld_coefficient_mJ_per_K2_per_mol_of_atoms": 2.38, "density_g_per_cm3": 6.47, "volume_Å3_per_atom": 31.55, "magnetic_order": "none", "dimensions_of_bonding": 3, "is_polar": false, "nearest_neighbours_Å": {"La–Ni": 2.69, "La–In": 3.36}, "neighbours": {"La1": "4 In at 3.36 Å, 8 La (4 at 3.68, 2 at 3.92 and 2 at 3.97 Å) and 2 Ni at 3.92 Å", "La2": "1 Ni at 2.69 Å, 4 In (2 at 3.41 and 2 at 3.50 Å) and 4 La (2 at 3.78, 1 at 3.92 and 1 at 3.97 Å)", "La3": "2 Ni at 3.05 Å (111° apart), 3 In (1 at 3.40, 1 at 3.43 and 1 at 3.53 Å) and 5 La (1 at 3.44, 2 at 3.68 and 2 at 3.78 Å)", "Ni": "8 La (2 at 2.69, 4 at 3.05 and 2 at 3.92 Å, the nearest two 180° apart)", "In": "9 La at 3.36 to 3.53 Å"}, "lowest_mixture_of_other_formulas": [{"formula": "La8NiIn3", "space_group": "P6_3mc", "share_of_atoms": 0.705, "formation_energy_eV_per_atom": -0.447, "structure_is_by_analogy": true}, {"formula": "La11Ni4In9", "space_group": "Cmmm", "share_of_atoms": 0.181, "formation_energy_eV_per_atom": -0.584, "structure_is_from": "the Materials Project"}, {"formula": "La12Ni6In", "space_group": "Im-3", "share_of_atoms": 0.115, "formation_energy_eV_per_atom": -0.293, "structure_is_by_analogy": true}], "energy_above_that_mixture_meV_per_atom": 38}, "structure": {"cell": {"a": 7.847, "b": 12.774, "c": 5.036}, "sites": [["La", "2a", 0, 0, 0], ["La", "4g", 0.118, 0.3026, 0], ["La", "4h", 0.1814, 0.5757, 0.5], ["Ni", "2c", 0, 0.5, 0], ["In", "4h", 0.0946, 0.8364, 0.5]], "relaxed_in": "r²SCAN", "before_relaxation": {"source": "a calculated one from the Alexandria database", "space_group": "Pbam", "cell": {"a": 7.435, "b": 13.023, "c": 5.127}, "sites": [["La", "2a", 0, 0, 0], ["La", "4g", 0.1139, 0.2957, 0], ["La", "4h", 0.1717, 0.5785, 0.5], ["Ni", "2c", 0, 0.5, 0], ["In", "4h", 0.1063, 0.8408, 0.5]]}}, "notes_on_the_results": {"notes": ["No lower state came from starting with parallel or opposed spins."]}, "run_times": {"relaxation_and_ground_state": ["The learned potential PET-OMat, first guess at the structure, which DFT may not use (16 atoms): 8 s on 4 vCPUs (Intel Xeon).", "r²SCAN single point, 2 runs (16 atoms): 34 s (108 k-points, light settings) and 60 s (24 k-points, spin-polarised) on 4 vCPUs (AMD EPYC).", "r²SCAN single point, 12 runs (16 atoms): from 21 s (180 k-points) to 62 s (108 k-points, spin-polarised, light settings) on 16 vCPUs (AMD EPYC), summing to 7.1 min.", "r²SCAN relaxation (16 atoms, 80 k-points, 8 steps): 38 s on 16 vCPUs (AMD EPYC).", "r²SCAN single point with band energies (16 atoms, 108 k-points, bands at 108 k-points): 38 s on 16 vCPUs (AMD EPYC).", "Together these used 2.3 vCPU-hours."]}}